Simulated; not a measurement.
{"formula": "CuFeCm2O6", "space_group": "P2_1/c", "property": "band gap", "method": {"name": "HSE06, without phonons or spin–orbit coupling", "program": "dft", "known_error": "We have no test on such magnets, and in our tests on four magnetic dioxides of actinides HSE06 missed the measured gap by 0.3 eV on average."}, "notes": ["The least direct gap is taken within one spin.", "HSE06 with spin–orbit coupling isn't set up here for magnets.", "Coordinates of k are in the reciprocal axes of the conventional cell.", "The remaining notes are on the crystal's structure and ground state.", "Nearly all the compounds of Cm from which the hull is built are copies of like elements' compounds, so a missing competing phase is likelier than usual.", "r²SCAN binds monovalent Cu in oxides too weakly against divalent Cu and the metal, by about 0.1 eV for each Cu atom in our test against measurement. So it makes Cu₂O unstable against CuO and Cu, though the real one is stable.", "r²SCAN+U can choose the wrong magnetic order, or give one to a crystal that really has none."], "structure": {"cell": {"a": 5.387, "b": 5.57, "c": 9.402, "beta": 125.13}, "sites": [["Cu", "2a", 0, 0, 0], ["Fe", "2d", 0.5, 0, 0.5], ["Cm", "4e", 0.2636, 0.0565, 0.7497], ["O", "4e", 0.1623, 0.0228, 0.2506], ["O", "4e", 0.2524, 0.7046, 0.0464], ["O", "4e", 0.3431, 0.2071, 0.0471]], "relaxed_in": "r²SCAN+U (U = 2.5 eV on Fe)", "starting_structure": "a guess, made by putting other elements into another crystal's structure, with its cell estimated from like compounds, by learned potentials and a fit to DFT's volumes"}, "values": {"band_gap_eV": 1.6, "gap_type": "indirect", "valence_top_at": "zone-boundary point k = (0.5, 0, −1)", "conduction_bottom_at": "zone-boundary point k = (0.5, 0.5, −0.5)", "least_direct_gap_eV": 1.84, "least_direct_gap_at": "zone-boundary point k = (0, 0.5, 0.5)", "band_gap_with_spin_orbit_eV": null, "sizes_of_the_largest_moments_within_atomic_spheres_μB": {"Cm": 6.42, "Fe": 3.88, "Cu": 1.0}}, "ground_state": {"method": "r²SCAN+U", "program": "dft", "energy_above_hull_meV_per_atom": 13, "band_gap_eV": 0.77, "band_gap_with_spin_orbit_eV": 0.43, "magnetic_order": "ferrimagnetic"}, "notes_on_the_results": {"notes": ["Both edges belong to the majority spin."]}, "run_times": {"this_property": ["HSE06 single point with band energies (20 atoms, 36 k-points, bands at 13 k-points, spin-polarised): 6.3 min on 16 vCPUs (AMD EPYC)."]}}